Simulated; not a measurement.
{"formula": "Ru2MnSi", "space_group": "Fm-3m", "property": "relaxed structure and ground state", "method": {"name": "OFR2", "program": "VASP 6.6.1", "in_general": "The crystal is relaxed with density functional theory in VASP, a plane-wave PAW code, using OFR2, a meta-GGA functional that takes the density's Laplacian in place of the orbitals' kinetic energy, with spin. DFT starts from a learned potential's guess (PET-MAD or PET-OMat) where that lies near the starting structure, and from the starting structure too where the guess goes far. A few collinear magnetic orders are tried wherever a moment survives, and the relaxation keeps the starting symmetry unless such an order lowers it. All this is at 0 K, for perfectly ordered crystals, without zero-point energy, spin–orbit coupling, a Hubbard U or long-range dispersion forces. VASP gives the energies, forces and stresses, and our own optimiser moves the atoms and the cell, with the stress corrected for the finite cutoff. In our tests 14 of 17 magnets with up to four atoms gave a result, for 4 to 38 core-hours each, and most larger ones hadn't after three hours on 16 CPUs. Its stress missed its energy's slope by enough to move the volumes of elemental H, Mn and Fe by 4 to 5%, and its forces on Zr were noisy by up to 0.08 eV/Å. Two elements that it doesn't take here converged in it to energies that seem too low by over 0.1 eV per atom, and a compound could do the same.", "caveats": ["In our tests this functional took one or more elements, which it isn't run on, to energies that seem too low by over 0.1 eV per atom. A compound could do the same."]}, "values": {"volume_Å3_per_atom": 12.55, "density_g_per_cm3": 9.43, "formation_energy_eV_per_atom": -0.477, "band_gap_eV": 0.0, "magnetic_order": "antiferromagnetic", "net_spin_moment_μB_per_formula_unit": 0.0, "largest_atomic_spin_moment_μB": 2.96}, "structure": {"cell": {"a": 5.856}, "sites": [["Ru", "8c", 0.25, 0.25, 0.25], ["Mn", "4a", 0, 0, 0], ["Si", "4b", 0.5, 0.5, 0.5]], "relaxed_in": "OFR2", "starting_structure": "a calculated one from the Materials Cloud three-dimensional crystals database, as copied in the data set Massive Atomic Diversity", "before_relaxation": {"space_group": "Fm-3m", "cell": {"a": 5.844}, "sites": [["Ru", "8c", 0.25, 0.25, 0.25], ["Mn", "4a", 0, 0, 0], ["Si", "4b", 0.5, 0.5, 0.5]]}}, "notes_on_the_results": {"notes": ["Relaxed Ru₂MnSi: space group Fm-3m, 4 atoms in the primitive cell, 12.55 Å³ per atom, 9.43 g/cm³", "Neighbours: Ru has 4 Si at 2.54 Å, 4 Mn at 2.54 Å and 6 Ru at 2.93 Å. Mn has 8 Ru at 2.54 Å and 6 Si at 2.93 Å. Si has 8 Ru at 2.54 Å and 6 Mn at 2.93 Å.", "Formation energy: −0.477 eV per atom, from hcp Ru (space group P6_3/mmc), antiferromagnetic γ-Mn (space group I4/mmm, not its usual form) and Si (space group Fd-3m).", "Magnetism: antiferromagnetic, with no net moment. Spins are opposed in half of the Mn–Mn pairs at 4.14 Å and in all at 5.86 Å. The spins form alternating (111) layers, 3.4 Å apart. The moments within atomic spheres, whose radii are about 0.4 of each atom's shortest bond and so grow with it, are Ru ±0.09, Mn ±2.96 μB.", "This is the lowest state found from five collinear starts. On the structure relaxed from parallel spins, rougher runs with fewer k-points give the states these energies in meV per Mn, by the share of Mn–Mn pairs that are opposed: this order (half at 4.14 Å and all at 5.85 Å), −36; parallel, 0; 2/3 at 4.14 Å and none at 5.85 Å, +63; 2/3 at 4.14 Å and 1/3 at 5.85 Å, +81. With each relaxed and with the full k-points, this state lies 35 meV per Mn below parallel spins. The list leaves out the state without moments, which lies at +1253.", "Band gap (OFR2): none, so it is a metal. The density of states at the Fermi level, averaged over about 0.1 eV, is 0.58 per eV per atom."]}, "run_times": {"this_calculation": ["VASP, OFR2 single point, 6 runs (light settings): from 39 s (4 atoms, 5×5×5 k-mesh, spin-polarised) to 4.8 min (8 atoms, 256 k-points, spin-polarised) on 4 vCPUs, summing to 16 min.", "VASP, OFR2 single point, 2 runs (spin-polarised): 4.9 min (16 atoms, 128 k-points, light settings) and 5.2 min (8 atoms, 500 k-points) on 16 vCPUs (Intel Xeon).", "The learned potential PET-OMat, finite-difference Hessian to precondition DFT's relaxation, 4 runs: from 11 s (4 atoms) to 14 s (8 atoms) on 4 vCPUs (AMD EPYC), summing to 51 s.", "VASP, OFR2 relaxation (4 atoms, 7×7×7 k-mesh, spin-polarised, 3 steps): 8.8 min on 4 vCPUs (Intel Xeon).", "VASP, OFR2 relaxation, 3 runs (spin-polarised): from 11 min (4 atoms, 13×13×13 k-mesh, 3 steps) to 18 min (8 atoms, 196 k-points, 4 steps) on 16 vCPUs, summing to 43 min.", "VASP, OFR2 single point with band energies (8 atoms, 500 k-points, bands at 150 k-points, spin-polarised): 6.3 min on 16 vCPUs (Intel Xeon).", "Together these used 18 vCPU-hours."]}}